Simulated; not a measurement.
{"formula": "Rh5Ir4Pt", "space_group": "P4/mmm", "property": "Bader charges", "method": {"name": "r²SCAN, with Bader's analysis of the density", "program": "our DFT code", "known_error": "In our tests on over 100 crystals, our DFT code's and VASP's mean charges of an element differed by 0.01 e in the median, and by about 0.3 e at most, in perchlorates, where our DFT code's match a calculation with all the electrons."}, "notes": ["A Bader charge is not an oxidation state: in a salt it's usually smaller, and in an alloy it also counts how the atoms share the space.", "Our own script averages the atoms' charges, and gives any maximum of the density on a bond between two like atoms of a non-metal or metalloid to those atoms.", "Electrons between the atoms, as in an electride, count as an atom's unless the density has a maximum there.", "The values leave out spin–orbit coupling."], "structure": {"cell": {"a": 2.704, "c": 19.224}, "sites": [["Rh", "1a", 0, 0, 0], ["Rh", "2g", 0, 0, 0.1989], ["Rh", "2g", 0, 0, 0.3954], ["Ir", "2h", 0.5, 0.5, 0.0992], ["Ir", "2h", 0.5, 0.5, 0.2989], ["Pt", "1d", 0.5, 0.5, 0.5]], "relaxed_in": "r²SCAN", "starting_structure": "a calculated one from the Alexandria database"}, "values": {"mean_charges_e": {"Rh": 0.13, "Ir": -0.1, "Pt": -0.24}, "mean_basin_volumes_Å3": {"Rh": 13.1, "Ir": 14.9, "Pt": 15.8}}, "ground_state": {"method": "r²SCAN", "program": "our DFT code", "energy_above_hull_meV_per_atom": 9, "magnetic_order": "none"}, "run_times": {"this_property": ["Our DFT code, r²SCAN single point with Bader charges (10 atoms, 676 k-points): 28 s on 4 vCPUs (AMD EPYC)."]}}